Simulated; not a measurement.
{"formula": "Mn6Ni16Si7", "space_group": "Fm-3m", "property": "altermagnetism and spin splitting", "method": {"name": "r²SCAN", "program": "dft", "known_error": "Its classing of a given order agreed with a second analysis for all 137 antiferromagnets in our tests, so it is as sure as the calculated order and structure."}, "notes": ["The remaining notes are on the crystal's structure and ground state.", "r²SCAN can give a metal moments that are too large, or that the real one lacks, and can choose the wrong order."], "caution": "The crystal's structure or ground state is in some doubt; see the notes after the results.", "values": {"is_altermagnet": false, "largest_spin_moment_within_a_sphere_μB": 3.91, "best_other_order_less_best_altermagnet_meV_per_magnetic_atom": -32}, "structure": {"cell": {"a": 11.044}, "sites": [["Mn", "24e", 0.3007, 0, 0], ["Ni", "32f", 0.1179, 0.1179, 0.1179], ["Ni", "32f", 0.3337, 0.3337, 0.3337], ["Si", "4a", 0, 0, 0], ["Si", "24d", 0, 0.25, 0.25]], "relaxed_in": "r²SCAN", "starting_structure": "a measured one from the Crystallography Open Database"}, "ground_state": {"method": "r²SCAN", "program": "dft", "energy_above_hull_meV_per_atom": 0, "magnetic_order": "antiferromagnetic"}, "notes_on_the_results": {"notes": ["In the calculated order, spins are opposed in 2/3 of the Mn–Mn pairs at 3.11 Å and in none at 4.40 Å. The real crystal's pattern can be another.", "It isn't an altermagnet, since a translation takes one spin's atoms to the other's, which makes the two spins' bands the same at every k-point. Of the orders that were searched, the best altermagnet lies 32 meV per Mn higher. That compares the best order of each sort on the structure and k-points of the search's rougher runs, and so leaves out what each gains by relaxing.", "The remaining notes are on the crystal's structure and ground state.", "In its magnetic order, a distortion shifts atoms by up to 0.05 Å, which is averaged out in the structure that is given."]}}